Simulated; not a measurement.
{"formula": "MnTiO3", "space_group": "R3c", "property": "magnetocrystalline anisotropy and orbital moments", "method": {"name": "r²SCAN with spin–orbit coupling, in the projected form, by second variation, without the spins' canting", "program": "dft", "known_error": "On insulators with first-row d³ or high-spin d⁵ ions in our tests, it missed the measured anisotropy by up to 0.35 meV per magnetic atom. On eight of those in the DFT code, second variation missed by up to 0.13 meV, which was half of that crystal's measured value, and gave the wrong sign for one with a tiny anisotropy. r²SCAN has no unique form for spins that can tilt. On 60 random magnets with small cells, in the DFT code but with older PAW data and coarser k-meshes, the spin–orbit part in its multicollinear form, which we trust less, differed from the projected form's by a median of 21%, and had the other sign for 6."}, "notes": ["In the calculated order, spins are opposed in all of the Mn–Mn pairs at 3.78 Å and in none at 5.20 Å. The real crystal's pattern can be another.", "The anisotropy is for 0 K, and includes the dipolar energy.", "The remaining notes are on the crystal's structure and ground state.", "The measured crystal that matches it was made under high pressure, and may be only metastable at normal pressure.", "A real form can lie above another if it is made at high pressure or temperature. DFT can also misrank two forms, as r²SCAN puts rutile above anatase, and hcp Co above bcc.", "In our tests on oxides of divalent Mn or Ni, the gap in r²SCAN with a U was mostly too narrow, by up to 1.8 eV.", "r²SCAN+U can choose the wrong magnetic order, or give one to a crystal that really has none."], "caution": "Some of these results are doubtful; see the notes after them.", "values": {"anisotropy_constant_MJ_per_m3": -0.08, "anisotropy_energy_meV_per_magnetic_atom": -0.027, "easy_plane_at_right_angles_to": "c", "direction_is_clear_of_the_known_error": false}, "structure": {"cell": {"a": 5.203, "c": 13.777}, "sites": [["Mn", "6a", 0, 0, 0], ["Ti", "6a", 0, 0, 0.2219], ["O", "18b", 0.0568, 0.342, 0.2851]], "relaxed_in": "r²SCAN+U (U = 1.7 eV on Mn and 1.4 eV on Ti)", "starting_structure": "a measured one from the Crystallography Open Database"}, "ground_state": {"method": "r²SCAN+U", "program": "dft", "energy_above_hull_meV_per_atom": 37, "magnetic_order": "antiferromagnetic"}, "notes_on_the_results": {"notes": ["Spin–orbit coupling is added to the collinear state by second variation. In r²SCAN the spin moments within atomic spheres are Mn ±4.11, Ti ±0.05 μB. This calculation leaves out the U, so its moments and gap differ from the ground state's. Without spin–orbit coupling, and on a rough k-mesh, the gap is about 1.8 eV.", "The spins come out lying in the plane at right angles to c. Along c they cost 0.0270 meV per magnetic atom more, so K = −0.080 MJ/m³, to within about 0.005 from the k-points and their smearing. K is less than semilocal functionals usually miss by in an insulator, so which direction is easier isn't settled.", "In meV per magnetic atom, the energy along a less that along c is made of −0.0172 from spin–orbit coupling in second variation and −0.0097 from the dipolar fields between the atoms (without a sample's shape). Half the change in each element's spin–orbit energy is Mn −0.0110, Ti −0.0103, O +0.0034. That splits what two elements cause together equally between them, and would add up to the first part if second order were exact.", "Orbital moments projected on orthogonalised (Löwdin) atomic orbitals are all under 0.002 μB.", "The dipolar part is summed over the spin density of the run without spin–orbit coupling. It leaves out each atom's field on itself, taking an atom to be all the points that lie nearest to it. With touching spheres as the atoms, it would be −0.0002 meV per magnetic atom, in place of −0.0097.", "In its projected form, r²SCAN sees the spin density only along the direction that is being tested, so a tilt of the spins away from that direction has no exchange field. Symmetry lets the spins cant when they lie along some of these directions. The projected form leaves out the energy of that canting, which can exceed the whole anisotropy, and reverse its sign. Second variation in the multicollinear form, which includes canting but can also give an ion a false anisotropy, above all one of spin ½, would make the whole energy along a less that along c −0.0361 meV per magnetic atom, in place of −0.0270.", "The finest k-mesh has 864 points, with a smearing of 0.05 eV. The directions are compared by their free energies at that smearing. The PAW data and the cutoff, of 594 eV, are the defaults of the DFT code.", "The remaining notes are on the crystal's structure and ground state.", "The crystal lies 37 meV per atom above another structure of this formula, a measured one (COD 9007384) in space group R-3."]}, "run_times": {"this_property": ["r²SCAN single point (10 atoms, 108 k-points, spin-polarised): 22 s on 4 vCPUs (Intel Xeon).", "NumPy and SciPy, dipolar sum over the spin density: 9 s on 4 vCPUs (Intel Xeon).", "r²SCAN single point with force-theorem magnetic anisotropy, continued from the converged state, 2 runs (10 atoms, 108 k-points, 864-point k-mesh for the non-self-consistent bands, spin-polarised): 3.6 to 4.2 min each on 4 vCPUs (Intel Xeon).", "Together these used 34 vCPU-minutes."]}}